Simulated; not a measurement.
{"formula": "SiC", "space_group": "P6_3mc", "property": "point defect", "of": {"defect": "interstitial Cu"}, "method": {"name": "DD-RSH-CAM supercell at one k-point, with the atoms relaxed from where r²SCAN left them after a search in PBEsol, and corrected for its size, with r²SCAN's changes of energy in a larger supercell of 184 atoms", "program": "VASP 6.6.1, with our DFT code for the band gap and the permittivities, and pydefect 0.10.1 for the correction", "known_error": "Only four levels of V to Ni in semiconductors were checked, which were 0.5 eV from measured ones on average and up to 1.2; those tests had no larger supercell and no relaxation in the hybrid. This method failed a later check on impurities of many sorts, though it would have passed without the cases in Ge. It missed 6 of 24 measured levels, and we allowed at most a fifth. With each missed one put at a band edge, it was off by 19% of the gap on average, and a guess of mid-gap by 28%. That leaves out 82 more, which it hadn't settled or hadn't been run for. Of the 17 in hosts other than Ge it missed 3, and was off by 14%, against that guess's 25%."}, "notes": ["Charges from +3 to −1 were calculated, in a supercell of 96 atoms whose images lie 10.1 Å apart. There, at one mean-value k-point, away from Γ, VASP relaxed 22 defect structures with PBEsol, and then, with r²SCAN, the best at each charge that the defect held. A relaxation stops, often at its first step in the second functional, once it is predicted to gain under 4 meV more in the first or 8 meV in the second, and that gain is counted. One that runs out of steps may have up to 50 meV left. The size correction (after Kumagai and Oba) uses a static permittivity of 9.8 to 10.4 by axis.", "Where Cu has a partly filled d or f shell, its levels are less sure, since its starting structures and spins come from semilocal functionals, and a hybrid too can misplace such a shell.", "Only its likeliest places were calculated, so a lower one may have been missed. Only the nearest neighbours are listed, so longer bonds may be left out.", "A shallow level's depth isn't the hybrid's own, since the model takes its mass and permittivity from the study in r²SCAN.", "The remaining notes are on the crystal's structure and ground state.", "A crystal with this formula and space group has been made, but this one began from another, predicted structure, and needn't have the same arrangement of atoms.", "The gap in r²SCAN is typically 20 to 30% too narrow, by our tests."], "caution": "Some of these results are doubtful; see the notes after them.", "structure": {"cell": {"a": 3.078, "c": 10.076}, "sites": [["Si", "2a", 0, 0, 0], ["Si", "2b", "1/3", "2/3", 0.2501], ["C", "2a", 0, 0, 0.1874], ["C", "2b", "1/3", "2/3", 0.4381]], "relaxed_in": "r²SCAN", "starting_structure": "a calculated one from the Alexandria database"}, "values": {"host_band_gap_eV": 3.36, "stable_charges": [1, 0], "transition_levels": [{"charges": "+1/0", "above_valence_band_eV": 3.31, "below_conduction_band_eV": 0.05, "kind": "shallow donor"}]}, "ground_state": {"method": "r²SCAN", "program": "our DFT code", "energy_above_hull_meV_per_atom": 0, "magnetic_order": "none"}, "notes_on_the_results": {"notes": ["VASP then relaxed the perfect cell and four of the defect's structures in DD-RSH-CAM, on the same lattice. The perfect cell's atoms hardly moved. The valence-band top is the perfect cell's highest level, moved by r²SCAN's step from its k-point to the true top, and the gap of 3.4 eV is DD-RSH-CAM's by our DFT code. DD-RSH-CAM's share of exact exchange falls from 100% at short range to 15% at long range, which is the inverse of the crystal's electronic permittivity, and is half way between at 0.3 Å.", "With r²SCAN, VASP also relaxed the states that are stable or nearly so in a larger supercell, of 184 atoms whose images lie 13.0 Å apart, and corrected them likewise. That changed their energies by −0.02 eV at +1 and −0.04 eV at 0. DD-RSH-CAM wasn't run in that cell, and its energies at those charges are given the same changes.", "As the Fermi level rises through the gap, the defect's charge goes from +1 to 0. (+1/0) is shallow: no deeper state of its electron was found, and a hydrogen-like model with a calculated band mass of 0.35 free-electron masses binds it by roughly 0.049 eV. No negative state was found to be stable in the gap (though the crossing (+1/−1) lies only 0.15 eV inside the conduction band).", "Counting from the valence-band top, the study from r²SCAN's energies, in HSE06's gap of 3.1 eV, has (+1/0) shallow, about 0.049 eV from the conduction-band bottom by a hydrogen-like model.", "At a charge of +1, it has 4 C at 1.96 Å and 6 Si at 2.30 Å.", "At a charge of −1 it can rearrange, but the best such structure that was found misses being stable by 0.36 eV where it comes nearest: it has 3 C at 1.96 Å and 6 Si at 2.28 to 2.30 Å.", "The defect's own relaxation in DD-RSH-CAM gained 0.00 eV at +1, 0.06 eV at 0 and 0.06 eV at −1.", "These further numbers aren't settled. Another state at a charge of 0 isn't counted, since some of the charge is in a band. If it is counted, then by DD-RSH-CAM's own states, at +1, 0 and −1, (+1/0) lies 0.07 eV below the conduction-band bottom. The energy of so spread an electron depends on the cell. At its one k-point, the perfect crystal's lowest empty level lies 0.46 eV above the conduction-band bottom, and the electron gains up to 0.27 eV by exchange with itself.", "The functionals r²SCAN, HSE06 and DD-RSH-CAM agree that this defect can turn positive (a donor level), and that it is stable at a charge of +1 and 0. A level counts here however deep it is, and needn't dope the crystal. The one level that can be compared is (+1/0): r²SCAN, HSE06 and DD-RSH-CAM make it shallow by the same hydrogen-like model, and differ by 1% of the gap. These results aren't independent: each hybrid starts from r²SCAN's structures and spins and tries no other charge, and r²SCAN takes HSE06's band edges.", "Across a series of dopants between the atoms in this crystal, r²SCAN, HSE06 and DD-RSH-CAM mostly agree on the trend of the levels that all three give as values. Among 19 dopants, 210 pairs of those levels have the same charges and lie at least 5% of the gap apart in some functional, and all three put 181 of these pairs in the same order. That leaves out any level that one of them doesn't settle, on which they may agree less. On whether a dopant can turn positive, negative, both or neither anywhere in the gap, they agree for 19 of the 19 whose stable charges all three give."]}, "run_times": {"this_property": ["Our DFT code, r²SCAN DFPT permittivity and Born charges with their ground state (8 atoms, 192 k-points, further k-points of its own for the field's response): 10 s on 4 vCPUs (AMD EPYC).", "Our DFT code, RPA@r²SCAN dielectric matrix at one q-point with its ground state (8 atoms, 9 k-points, 742 empty bands, 150 eV screening cutoff): 9 s on 4 vCPUs (AMD EPYC).", "Our DFT code, DD-RSH-CAM single point (8 atoms, 192 k-points): 10 s on 16 vCPUs (AMD EPYC).", "Our DFT code, DD-RSH-CAM's screened stand-in single point with band energies (8 atoms, 192 k-points, bands at 2 k-points): 21 s on 16 vCPUs (AMD EPYC).", "Our DFT code, r²SCAN single point (8 atoms, 192 k-points): 10 s on 4 vCPUs (Intel Xeon).", "Our DFT code, HSE06 single point with band energies (8 atoms, 192 k-points, bands at 2 k-points): 10 s on 16 vCPUs (Intel Xeon).", "Our DFT code, r²SCAN single point with band energies (8 atoms, 300 k-points, bands at 4 k-points): 7 s on 4 vCPUs (Intel Xeon).", "Our DFT code, r²SCAN DFPT Γ-point phonons, permittivity and Born charges with their ground state (8 atoms, 192 k-points, further k-points of its own for the field's response): 13 s on 16 vCPUs (Intel Xeon).", "pydefect, finite-size charge corrections, 25 runs: 2 to 3 s each on 4 vCPUs, summing to 52 s.", "Its runs, timed or not, include those on the perfect crystal, and the semilocal search for the defect's structures."]}}